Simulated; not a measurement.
{"formula": "Bi2MoO6", "space_group": "P4_2/mnm", "property": "relaxed structure and formation energy", "method": {"name": "r²SCAN", "program": "dft", "known_error": "On oxides and halides in our tests, it missed measured formation enthalpies by 0.07 eV per atom and volumes by 1% on average. Its competing phases and elements may have used any of our builds. Put on one zero, their energies agreed within 0.13 meV per atom in nine of ten, but about one magnetic run in fifty ended in another state."}, "notes": ["A learned potential took the relaxation's first steps, and DFT finished it. No distortion of lower symmetry was looked for, except any that an order of spins or orbitals brings, so the crystal may be unstable against one.", "The values with spin–orbit coupling rest on a further run, with no atom moved. All the others leave it out. In our tests on four compounds of Pb, formation energies lay 0.12 eV per atom below measured enthalpies on average without the coupling, and 0.03 below with it.", "The hull is built from a list of measured and predicted phases of these elements, in the same method. Most of those were relaxed by a learned potential and then loosely by DFT, which in a few left the potential's cell as it was.", "In our tests the cohesive energies of 22 transition metals missed by 0.4 eV per atom on average, and a compound carries its elements' errors in proportion.", "Without spin–orbit coupling, which lowers free atoms of Tl, Pb, Bi and Po, the cohesive energy is too high.", "A label such as O1 counts that element's sites, in the structure's order.", "The formation energy is relative to rhombohedral Bi, bcc Mo and O₂ molecules.", "With spin–orbit coupling a gap in r²SCAN is usually too narrow, so it needn't be nearer the real one than the gap without."], "values": {"formation_energy_eV_per_atom": -1.593, "energy_above_hull_meV_per_atom": 152, "cohesive_energy_eV_per_atom": 4.62, "band_gap_eV": 1.05, "gap_is_direct": false, "least_direct_gap_eV": 1.31, "density_g_per_cm3": 7.77, "volume_Å3_per_atom": 14.48, "magnetic_order": "none", "formation_energy_with_spin_orbit_eV_per_atom": -1.478, "band_gap_with_spin_orbit_eV": 0.9, "least_direct_gap_with_spin_orbit_eV": 1.14, "dimensions_of_bonding": 3, "is_polar": false, "nearest_neighbours_Å": {"Mo–O": 1.92, "Bi–O": 2.28}, "neighbours": {"Bi": "6 O (2 at 2.28, 2 at 2.32 and 2 at 2.41 Å) [BiO₆ octahedron, angles 64 to 104°]", "Mo": "6 O (4 at 1.92 and 2 at 1.96 Å) [MoO₆ octahedron, angles 84 to 96°]", "O1": "1 Mo at 1.96 Å and 2 Bi at 2.32 Å", "O2": "1 Mo at 1.92 Å and 2 Bi at 2.28 and 2.41 Å"}, "shortest_distances_of_other_pairs_Å": {"Bi–Bi": 3.38, "Bi–Mo": 3.46}, "lowest_mixture_of_other_formulas": [{"formula": "Bi14Mo5O36", "space_group": "C2", "share_of_atoms": 0.679, "formation_energy_eV_per_atom": -1.665, "structure_is_from": "the Materials Project"}, {"formula": "Bi2Mo2O9", "space_group": "P2_1/c", "share_of_atoms": 0.321, "formation_energy_eV_per_atom": -1.857, "structure_is_from": "the Materials Project"}], "energy_above_that_mixture_meV_per_atom": 134}, "measured": ["Measured on Bi2MoO6 (Pca21): band gap 2.6 eV.", "Measured on Bi2MoO6 (Pca21): band gap 2.7 eV (direct, approximate).", "Measured on Bi2MoO6 (orthorhombic Aurivillius, Pca21): band gap 2.54 eV (powder, UV-vis diffuse reflectance).", "Measured on Bi2MoO6 (koechlinite, Pca21): density 8.281 g/cm³ (X-ray density).", "Measured on Bi2MoO6 (γ''): density 7.85 g/cm³ (X-ray density, X-ray diffraction).", "Measured on Bi2MoO6 (γ'', orthorhombic, metastable): density 7.85 g/cm³ (X-ray density).", "Measured on Bi2MoO6 (Pca21): volume 13.64 Å³/atom (diffraction).", "Measured on Bi2MoO6 (Pca21): volume 13.62 Å³/atom (diffraction)."], "structure": {"cell": {"a": 5.029, "c": 10.301}, "sites": [["Bi", "4e", 0, 0, 0.3359], ["Mo", "2a", 0, 0, 0], ["O", "4f", 0.2757, 0.2757, 0], ["O", "8j", 0.3189, 0.3189, 0.3623]], "relaxed_in": "r²SCAN", "before_relaxation": {"source": "a calculated one from the Alexandria database", "space_group": "P4_2/mnm", "cell": {"a": 5.114, "c": 10.326}, "sites": [["Bi", "4e", 0, 0, 0.3349], ["Mo", "2a", 0, 0, 0], ["O", "4f", 0.2742, 0.2742, 0], ["O", "8j", 0.3188, 0.3188, 0.3596]]}}, "notes_on_the_results": {"notes": ["Through its 6 O, Bi shares edges with 1 Bi and 1 Mo, and corners with 4 Bi (Bi–O–Bi 115°) and 4 Mo. Through its 6 O, Mo shares edges with 2 Bi, and corners with 8 Bi.", "The crystal lies 152 meV per atom above another structure of this formula, a measured one (COD 9011351) in space group Pca2_1. That structure has a formation energy of −1.745 eV per atom and 14.0 Å³ per atom, and is listed with 36 atoms in its primitive cell. On its own mesh of k-points, that structure's gap is 2.4 eV in r²SCAN.", "No moments survive from a start with parallel spins.", "The band gap is indirect, from Γ to M. The least direct gap lies at Γ.", "At its size, the gap in r²SCAN is typically 20 to 40% too narrow, by our tests, and can be under half the real one."]}, "run_times": {"relaxation_and_ground_state": ["The learned potential PET-MAD, first guess at the structure, which DFT may not use (18 atoms): 13 s on 4 vCPUs (AMD EPYC).", "r²SCAN single point, 3 runs (18 atoms): from 10 s (32 k-points) to 15 s (144 k-points) on 4 vCPUs (AMD EPYC), summing to 39 s.", "r²SCAN relaxation (18 atoms, 75 k-points, 7 steps): 11 s on 16 vCPUs (AMD EPYC).", "r²SCAN single point with band energies (18 atoms, 75 k-points, bands at 43 k-points): 10 s on 16 vCPUs (AMD EPYC).", "r²SCAN single point with band energies (18 atoms, 75 k-points, bands at 6 k-points): 12 s on 4 vCPUs (AMD EPYC).", "r²SCAN+SOC single point with band energies, 2 runs (18 atoms, 32 k-points): 12 s (bands at 10 k-points) and 13 s (with a search for the band edges over many further k-points) on 16 vCPUs (AMD EPYC).", "Together these used 17 vCPU-minutes."]}}